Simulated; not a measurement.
{"formula": "NbSbO4", "space_group": "Pna2_1", "property": "refractive index and optical absorption", "method": {"name": "r²SCAN by independent particles, moved to HSE06's gap, without excitons, local fields, phonons or spin–orbit coupling", "program": "dft", "known_error": "In our tests on 54 crystals with direct gaps over 1.2 eV, it missed the refractive index measured below the gap by 3% on average, while Abbe numbers were about a quarter too high, and absorption near the edge was often only half the measured."}, "notes": ["If p, d or f levels of Sb form a band edge, spin–orbit coupling mixes them, which can brighten a weak or forbidden transition, though not one that parity forbids.", "The onsets share the error of HSE06's gap. In our tests on 25 oxides of early transition metals to which it gave 2 to 4 eV, HSE06 missed the measured gap, mostly an edge of absorption, by 0.4 eV on average, and was usually too wide.", "The remaining notes are on the crystal's structure and ground state.", "The gap in r²SCAN is typically 20 to 30% too narrow, by our tests."], "values": {"refractive_index_at_long_wavelengths": 2.31, "electronic_permittivity": 5.33, "refractive_index_at_589_nm": 2.41, "refractive_index_at_589_nm_by_polarisation": {"along a": 2.43, "along b": 2.38, "along c": 2.41}, "birefringence_at_long_wavelengths": 0.039, "birefringence_at_589_nm": 0.045, "abbe_number": 17, "onset_of_direct_absorption_at_1_per_μm_eV": 3.82, "onset_above_band_gap_eV": 0.1, "onset_of_direct_absorption_at_10_per_μm_eV": 3.94, "direct_absorption_at_589_nm_per_μm": 0, "efficiency_of_an_ideal_solar_cell_0.5_μm_thick_by_direct_absorption_percent": 0.2}, "measured": ["Measured: refractive index 2.3977 (stibiocolumbite, single crystal, at 589 nm, least principal value).", "Measured: refractive index 2.42 (stibiocolumbite, at 589 nm, least principal value).", "Measured: refractive index 2.4588 (stibiocolumbite, at 589 nm, greatest principal value, natural mineral, may contain Ta).", "Measured: refractive index 2.419 (stibiocolumbite, single crystal, at 589 nm, middle principal value).", "Measured: refractive index 2.419 (stibiocolumbite, at 589 nm, middle principal value, natural mineral, may contain Ta).", "Measured: refractive index 2.3977 (stibiocolumbite, at 589 nm, least principal value, natural mineral, may contain Ta)."], "structure": {"cell": {"a": 5.567, "b": 4.93, "c": 11.915}, "sites": [["Nb", "4a", 0.1066, 0.014, 0], ["Sb", "4a", 0.0405, 0.4521, 0.253], ["O", "4a", 0.0768, 0.7025, 0.4361], ["O", "4a", 0.138, 0.2188, 0.5373], ["O", "4a", 0.1474, 0.8343, 0.8359], ["O", "4a", 0.1729, 0.1667, 0.1462]], "relaxed_in": "r²SCAN", "starting_structure": "a measured one from the Crystallography Open Database"}, "ground_state": {"method": "r²SCAN", "program": "dft", "energy_above_hull_meV_per_atom": 0, "magnetic_order": "none"}, "notes_on_the_results": {"notes": ["Every transition is moved up by 0.72 eV, which makes the least direct gap 3.82 eV, as in HSE06. The band gap in HSE06 is 3.73 eV, and without phonons nothing is absorbed between the two.", "The transition across r²SCAN's least direct gap, at Γ, is weak: its Kane energy 2|p|²/m is 0.04 eV, as a mean over polarisations (0.00 along a, 0.11 along b and 0.00 along c). The first transition at that point whose mean Kane energy is 1 eV or more lies 1.25 eV higher.", "The polarisations' onsets lie close together: their spread, from where one reaches 1 per μm to where all do, is 0.06 eV.", "Up to 11 eV, the mean ε₂, smoothed, has a peak of 7.8 at 5.5 eV."]}, "run_times": {"this_property": ["HSE06 single point (24 atoms, 24 k-points): 30 s on 16 vCPUs (AMD EPYC).", "HSE06 single point with band energies (24 atoms, 24 k-points, bands at 1 k-point): 43 s on 16 vCPUs (AMD EPYC).", "r²SCAN single point with independent-particle optics, 2 runs (24 atoms, 60 k-points): 34 s (1 k-point for the optics, 58 empty bands) and 17 min (91 empty bands) on 4 vCPUs (AMD EPYC).", "Together these used 91 vCPU-minutes."]}}